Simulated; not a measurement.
{"material": "amorphous As₁₆Se₇₈Te₆", "nominal_atomic_percent": {"As": 16.0, "Se": 78.0, "Te": 6.0}, "how_its_cells_were_made": "A learned potential (a NEP) cooled 6 melts of about 100 atoms (starting temperature 1200 K) at 0.7 K/ps, under 0.3 GPa, and another, PET-MAD, annealed them. VASP, in r²SCAN+rVV10 without spin, then relaxed each glass's atoms and volume at 0 K. The melts were cooled under a load, which was chosen to bring six trial glasses near their measured densities. So fast a quench leaves more disorder than a real glass has, and the composition may really crystallise or unmix.", "cell": "Number 2 of 5. One cell's values scatter about the glass's.", "atoms_in_the_cell": {"As": 16, "Se": 78, "Te": 6}, "structure": {"method": "A learned potential's quench, last relaxed in r²SCAN+rVV10 by our DFT code.", "cubic_cell_side_angstrom": 14.545, "positions_angstrom": {"As": [[4.88, 2.03, 12.03], [3.93, 8.45, 13.59], [3.12, 6.39, 10.61], [13.27, 11.0, 5.33], [9.23, 1.74, 4.9], [3.52, 12.72, 7.86], [1.78, 7.74, 4.25], [10.96, 9.1, 2.07], [11.7, 2.18, 2.16], [6.99, 14.28, 6.91], [14.13, 4.34, 12.08], [14.36, 7.7, 11.89], [13.14, 8.67, 4.47], [11.45, 2.04, 9.77], [0.55, 14.52, 8.23], [10.35, 6.1, 10.37]], "Se": [[7.17, 0.44, 14.17], [0.89, 14.23, 0.93], [12.48, 13.62, 14.36], [2.82, 10.83, 5.11], [0.34, 8.95, 2.73], [12.95, 14.31, 7.14], [7.97, 10.2, 8.29], [11.12, 10.52, 13.04], [5.5, 14.22, 4.97], [13.4, 3.1, 8.89], [1.2, 7.73, 9.93], [7.82, 5.42, 6.42], [8.01, 6.27, 9.86], [11.2, 10.83, 6.6], [1.33, 6.84, 13.6], [6.08, 10.7, 6.99], [12.43, 9.8, 0.27], [1.67, 4.28, 13.43], [1.85, 0.73, 6.35], [10.3, 4.18, 2.19], [11.59, 1.6, 4.48], [7.03, 4.91, 4.28], [11.85, 4.81, 5.45], [0.51, 9.71, 13.06], [4.82, 7.91, 11.39], [0.32, 0.84, 2.9], [4.4, 13.45, 10.02], [10.24, 5.96, 12.83], [13.24, 0.42, 12.55], [3.31, 4.33, 7.73], [11.66, 14.24, 9.07], [6.06, 9.38, 3.27], [10.28, 11.21, 3.05], [0.83, 11.92, 1.74], [1.21, 12.19, 8.29], [12.15, 5.28, 3.13], [3.93, 1.45, 1.19], [5.85, 11.58, 12.78], [4.29, 10.53, 8.53], [5.2, 2.68, 2.72], [5.42, 3.92, 10.61], [8.93, 7.48, 6.09], [3.45, 1.08, 10.28], [2.91, 11.1, 1.09], [7.01, 3.74, 0.08], [1.04, 3.1, 0.77], [0.31, 2.54, 10.66], [10.44, 12.75, 13.59], [4.87, 5.97, 4.33], [0.89, 5.79, 3.16], [4.46, 1.78, 4.81], [1.21, 4.42, 6.7], [5.26, 14.1, 0.64], [10.18, 3.06, 8.03], [4.0, 6.5, 8.35], [8.92, 8.96, 0.85], [4.49, 6.6, 0.48], [10.14, 0.49, 1.48], [8.24, 2.26, 9.2], [8.15, 7.11, 2.16], [0.22, 7.99, 6.12], [12.35, 12.22, 3.46], [8.02, 11.06, 11.87], [5.82, 9.84, 14.33], [6.71, 0.47, 11.85], [9.18, 14.12, 5.95], [8.3, 1.33, 2.68], [1.48, 13.05, 12.43], [7.35, 4.81, 11.71], [5.47, 8.08, 5.12], [12.17, 11.08, 8.72], [8.24, 12.02, 9.79], [10.37, 8.49, 10.24], [12.61, 8.92, 9.52], [12.87, 3.49, 13.95], [10.74, 3.67, 12.86], [1.63, 3.92, 4.44], [14.04, 13.33, 11.08]], "Te": [[11.39, 6.95, 6.7], [6.5, 2.27, 7.37], [7.0, 6.18, 14.47], [2.38, 10.86, 11.68], [4.36, 11.43, 3.32], [1.57, 13.58, 4.41]]}}, "density": {"method": "The volume that VASP's r²SCAN+rVV10 gave after the learned potential's quench.", "known_error": "It was about 4% under the measured density in 32 chalcogenide glasses and films.", "g_per_cm3": 4.38}, "thermal_conductivity": {"method": "Calculated by the harmonic theory of Allen and Feldman, in r²SCAN+rVV10 without spin, by our plane-wave PAW DFT code. That relaxed the cell's atoms again at its volume, to 0.003 eV/Å, and found its force constants by perturbation theory, at 300 eV and Γ. They were interpolated to 4×4×4 wavevectors, with the long-ranged forces of the Born charges. A mode's diffusivity sums its couplings to the others by the heat flux, and we gave that sum's delta function a Gaussian's standard deviation of 0.34 meV, which is four spacings of the lower half of the modes. The modes have Bose–Einstein statistics, and the structure is frozen at every temperature. Anharmonicity, the long free paths of sound waves, any electrons' heat and a film's interfaces are left out.", "known_error": "It usually reads low, and it failed its check on changes. For about 35 chalcogenide glasses and films at room temperature, it gave a median of about 0.75 of the measured value, and 0.6 to 1.15 for eight in ten. Most bulk selenides read about 0.7, as did Ge₂Sb₂Te₅, the best-measured film, while one laboratory's films and two Te-rich glasses mostly read high. It followed the changes among bulk Ge–Ga–Se glasses, but among like tellurides it did worse than assuming none. Other temperatures are unchecked, and many such glasses soften or crystallise below 600 K.", "cautions": ["Some of these results are doubtful; see the notes after them."], "at_300_k_w_per_m_k": 0.132, "along_x_y_and_z_at_300_k_w_per_m_k": [0.136, 0.13, 0.13], "by_temperature_w_per_m_k": {"100 K": 0.122, "150 K": 0.128, "200 K": 0.13, "250 K": 0.131, "300 K": 0.132, "400 K": 0.132, "500 K": 0.133, "600 K": 0.133}, "notes_on_the_results": {"cautions": ["In this cell, some interpolated modes away from Γ are imaginary, and are left out."]}}, "dielectric_response": {"method": "Perturbation theory in r²SCAN+rVV10 by our DFT code, on one shifted k-point, with the ions' part from the harmonic modes at Γ. One soft mode can dominate that part in a cell.", "known_error": "These weren't checked against measurements, and defect levels in a quenched cell's gap can inflate them. In 99 chalcogenide cells the electronic constant was a median 6% above that of a method in VASP, and the static one 9%.", "electronic_dielectric_constant": 8.54, "static_dielectric_constant": 12.0, "mean_born_charges_e": {"As": 1.55, "Se": -0.42, "Te": 1.33}}, "notes_on_the_results": {"remarks": ["One melt gave no relaxation. The relaxation stalled."]}, "run_times": ["r²SCAN+rVV10 relaxation, perturbation theory with a field and Allen–Feldman sums in our DFT code (100 atoms): 1,243 s on 16 vCPUs (AMD EPYC)."]}